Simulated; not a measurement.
{"formula": "YWO4Br", "space_group": "C2/m", "property": "spin–orbit splittings at the band edges", "method": {"name": "r²SCAN with spin–orbit coupling", "program": "dft", "known_error": "In our tests on 11 semiconductors with no atom heavier than tellurium, r²SCAN's split-off energies were typically 5% under the measured ones (in Carrier and Wei, arXiv:cond-mat/0403409), while its gaps are usually too narrow, and its spin splittings have had only one test against measurement (Sakano et al., arXiv:1205.3005)."}, "notes": ["The bands, and so the gap, were made self-consistent with spin–orbit coupling, with no atom moved.", "The crystal has an inversion, which with time reversal keeps every level twofold, so no band's spins are split.", "Coordinates of k are in the reciprocal axes of the conventional cell.", "The remaining notes are on the crystal's structure and ground state.", "The gap in r²SCAN is typically 20 to 30% too narrow, by our tests."], "caution": "The crystal's structure or ground state is in some doubt; see the notes after the results.", "structure": {"cell": {"a": 10.499, "b": 7.225, "c": 6.916, "beta": 107.21}, "sites": [["Y", "4i", 0.2311, 0, 0.1217], ["W", "4i", 0.3654, 0, 0.7358], ["O", "4i", 0.3019, 0, 0.4702], ["O", "4i", 0.4584, 0, 0.1933], ["O", "8j", 0.1973, 0.3092, 0.1532], ["Br", "4i", 0.0119, 0, 0.7545]], "relaxed_in": "r²SCAN", "starting_structure": "a calculated one from the Materials Cloud three-dimensional crystals database, as copied in the data set Massive Atomic Diversity"}, "values": {"r²SCAN_gap_without_the_coupling_eV": 2.6, "r²SCAN_gap_with_the_coupling_eV": 2.56, "valence_top_at": "Γ", "conduction_bottom_at": "zone-boundary point k = (0, 0, 0.5)", "valence_spin_splitting_meV": 0, "valence_spin_splitting_coefficient_α_eV_Å": 0, "conduction_spin_splitting_meV": 0, "conduction_spin_splitting_coefficient_α_eV_Å": 0}, "ground_state": {"method": "r²SCAN", "program": "dft", "energy_above_hull_meV_per_atom": 5, "magnetic_order": "none"}, "notes_on_the_results": {"notes": ["Without the coupling, neither edge is a threefold level that lies clear of the other bands, so no split-off energy is given.", "The remaining notes are on the crystal's structure and ground state.", "The crystal lies 5 meV per atom above another structure of this formula, one from the Materials Project in space group P-1."]}, "run_times": {"this_property": ["r²SCAN+SOC single point with band energies (14 atoms, 48 k-points, with a search for the band edges over many further k-points): 54 s on 16 vCPUs (AMD EPYC)."]}}